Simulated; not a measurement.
{"step": "CH3CH2CH2* → CH3CH2CH* + H*", "face": "ScSi(010)", "about": "Part of a network of reactions for the thermal atomic layer deposition of ScSi on itself. The slab was cut from the crystal at rev-vdW-DF2's lattice (a = 3.975, b = 9.870, c = 3.658 Å), and is 7.6 Å thick, with its lowest 50% of atoms held and Sc and Si outermost. In rev-vdW-DF2 it had the lowest surface energy of 26 endings of 9 low-index faces that aren't polar, each in its smallest cell, at chemical potentials midway between those of the film's equilibria with its two neighbouring solids. In rev-vdW-DF2's tests of this slab with Cl, CO and an adatom, a finer k-mesh than the energies' moved an energy of adsorption by up to 0.01 eV (0.6%), a wider cell (where the site was the same) by 0.007 eV (0.3%), and more held layers by 0.02 eV (1.1%), where the percentages are of those energies' mean size. Its low work function can bring the program's warning of density in the vacuum, but 7.5 Å more vacuum moved the energies of HN(CH₃)₂, CH₃ and Br by at most 0.001 eV (0.1% of their binding).", "method": "Plane-wave PAW DFT in our DFT code. rev-vdW-DF2 made the structures and vibrations, from starts that learned potentials proposed, and r²SCAN+rVV10, optB88-vdW and RPBE are single points on those structures. optB88-vdW is close kin to rev-vdW-DF2, so their agreement shows little, and RPBE has no dispersion, so it binds large fragments too weakly. A star marks what is adsorbed. Each fragment is alone in its cell on a clean face, where a film that grows is crowded and rough. Energies are electronic, with no zero-point energy unless they say so. The slab is Sc32Si32, with its lowest 32 atoms held, in a cell of 1.16 nm² by 25 Å, with a dipole correction. Its k-mesh is 2×2 shifted for structures and 3×3 for energies, which are extrapolated from a Gaussian smearing of 0.2 eV. Each energy had a search for lower electronic states. rev-vdW-DF2's also tested for a magnet, and the other methods have spin only where it found one. Wavenumbers are with the slab held still, so by the reduced mass the stretch of a bond to one of its atoms is too low, by up to about half where that atom is much the lighter. Reactants and products are each at their lowest found, and apart, from runs that aren't among those timed here. Atoms count as bonded within 1.22 times the sum of their covalent radii plus 0.1 Å, and hollows of different stacking aren't told apart.", "search": "The learned potential PET-MAD began 18 scans and 40 guesses with the bonds half made, and refined the lowest, which it also tried at 24 other places. Another learned potential climbed from 32 copies of the lowest tops. DFT tried 4 of the lowest paths, and a lower one may exist. Moves between sites and conformers are taken to be faster than the step. One calculator jumped between all these structures, which is the likely cause of any warning on its trajectory's energy.", "known_errors": ["Against 15 barriers of small molecules on Ru, Rh, Ir and NiAl, derived from measurements (three are those of functionals that match molecular beams, one of them RPBE), the mean absolute error was 0.41 eV (46% of the mean size) in rev-vdW-DF2, 0.50 (55%) in r²SCAN+rVV10, 0.35 (39%) in optB88-vdW and 0.16 (18%) in RPBE. On average rev-vdW-DF2 put the 7 from the gas 0.56 eV (77%) too low, the 5 splittings on the surface 0.29 eV (31%) too low and the 3 recombinations 0.28 eV (22%) too high. In rev-vdW-DF2, 29 differences between them of over 0.2 eV (0.87 on average) were 58% off, and 86% had the right sign. So rev-vdW-DF2 missed our pass mark (0.2 eV and 25%, with differences under 50% off and 85% right in sign). RPBE met it. Trends between faces are barely tested. No measured case had a halogen, a precursor or a large ligand, or was on Mo or a silicide.", "A random 162 steps were searched again on PET-MAD alone, about three times as hard and from another seed. In rev-vdW-DF2 its top was over 0.1 eV lower (about 14% of a typical barrier) in 24, and that much higher in 11. Only 10 of the lower ones were converged saddles that lead to the products, and those were at most 0.5 eV lower.", "As a test of the program alone, VASP made r²SCAN+rVV10 single points on the same structures for 1099 steps of smaller fragments without spin. Its barriers differed from our DFT code's by a mean 0.004 eV (0.6% of their mean size), and by at most 0.03."], "outcome": "The top is a saddle that was converged on DFT's forces, with a negative curvature along its mode. DFT relaxations from its two sides gave the structures before and after it. Those could stop at 0.05 eV/Å, so either may be a shelf and no true minimum.", "top_above_the_reactants_eV": {"rev-vdW-DF2": 1.67, "r²SCAN+rVV10": 1.81, "optB88-vdW": 1.69, "RPBE": 1.76, "range": "0.14 eV, 8% of their mean size (0.14 eV without RPBE)"}, "reaction_energy_eV": {"rev-vdW-DF2": 0.79, "r²SCAN+rVV10": 0.84, "optB88-vdW": 0.77, "RPBE": 1.02, "range": "0.25 eV, 29% of their mean size (0.07 eV without RPBE)", "signs": "agree"}, "rates": {"about": "By transition-state theory, at kT/h over the highest in free energy of the top and the two sides, with no tunnelling, diffusion or count of equivalent paths. Where two fragments meet, a constant is per site, and is to be multiplied by both coverages. The adsorbate's atoms vibrate harmonically on a rigid slab, with imaginary modes and those under 50 cm⁻¹ raised to that, which understates the entropy of what is loosely bound.", "°C": [200, 300, 400], "forward": {"rev-vdW-DF2_zero_point_change_to_the_top_eV": -0.23, "rev-vdW-DF2_prefactor_over_the_top_at_300_°C_per_s": "1.1e+13", "log10_rate_constant_per_s": {"rev-vdW-DF2": [-2.3, 0.4, 2.4], "r²SCAN+rVV10": [-3.8, -0.8, 1.3], "optB88-vdW": [-2.5, 0.3, 2.2], "RPBE": [-3.3, -0.4, 1.7], "range": [1.5, 1.2, 1.1], "range_without_RPBE": [1.5, 1.2, 1.1]}}, "backward": {"rev-vdW-DF2_zero_point_change_to_the_top_eV": -0.05, "rev-vdW-DF2_prefactor_over_the_top_at_300_°C_per_s": "2.2e+13", "log10_rate_constant_per_s": {"rev-vdW-DF2": [4.5, 6.1, 7.2], "r²SCAN+rVV10": [3.5, 5.3, 6.5], "optB88-vdW": [4.1, 5.8, 7.0], "RPBE": [6.0, 7.3, 8.2], "range": [2.5, 2.0, 1.7], "range_without_RPBE": [1.0, 0.8, 0.7]}}}, "in_rev-vdW-DF2": {"apart": {"CH3CH2CH2*": "C to 2 Sc; C to 1 Sc; H to 1 Sc (×2)", "CH3CH2CH*": "C to 2 Sc and 1 Si; H to 1 Sc (×2); C to 1 Sc", "H*": "H to 2 Sc"}, "along_the_path": {"before": {"eV_against_the_top_on_the_structures_mesh": -1.65, "parting_C1–H3_Å": 1.11, "bonded": "C to 2 Sc; C to 1 Sc; H to 1 Sc (×2)"}, "top": {"eV_against_the_top_on_the_structures_mesh": 0.0, "parting_C1–H3_Å": 1.85, "bonded": "C to 2 Sc; H to 1 Sc (×2); C to 1 Sc"}, "after": {"eV_against_the_top_on_the_structures_mesh": -0.31, "parting_C1–H3_Å": 2.94, "bonded": "C to 2 Sc; H to 2 Sc; C to 1 Sc; H to 1 Sc"}}, "at_the_top": {"bonds_to_the_slab_Å": {"C1–Sc(s)": [2.15, 2.41], "H3–Sc(s)": [2.0], "C4–Sc(s)": [2.69], "H5–Sc(s)": [2.21]}, "own_bonds_Å": {"C1–C4": 1.49, "C4–H5": 1.15, "C4–C7": 1.53}, "bader_charge_e": -1.21, "bader_charges_e": {"C1": -0.67, "C4": 0.01, "C7": 0.04}, "work_function_eV": {"clean": 2.93, "with_it": 3.08}, "d_band_centre_of_the_bonded_atoms_when_clean_eV": 1.38, "largest_move_of_a_slab_atom_Å": 0.31, "wavenumbers_cm-1": "884i 51 77 143 220 226 271 319 479 528 564 755 905 979 1040 1076 1133 1151 1233 1326 1352 1407 1439 1449 2402 2727 2758 2937 3001 3011", "structure_Å": "C1 0.00 0.00 1.77; H2 0.28 -0.91 2.36; H3 -1.69 0.32 1.08; C4 0.19 1.25 2.55; H5 1.11 1.87 2.22; H6 -0.64 1.97 2.33; C7 0.35 1.10 4.07; H8 -0.55 0.62 4.49; H9 1.21 0.46 4.31; H10 0.49 2.07 4.56; Sc(s) -0.79 -1.23 0.20; Sc(s) 1.47 1.08 0.19"}}, "run_times": ["a search for a fragment's poses with the learned potential PET-MAD (74 atoms): 580 s on 16 vCPUs (Intel Xeon).", "a search for a step's saddles with the learned potential PET-MAD (74 atoms): 862 s on 16 vCPUs (AMD EPYC).", "rev-vdW-DF2 search for a saddle and its ends in our DFT code, with the learned potential PET-MAD choosing the steps, 2 runs (74 atoms): 518 to 612 s each on 16 vCPUs (AMD EPYC).", "rev-vdW-DF2 relaxation of a slab in our DFT code (64 atoms): 66 s on 16 vCPUs (Intel Xeon).", "rev-vdW-DF2 single point on a slab in our DFT code, with a search for lower electronic states, 3 runs (64 to 74 atoms): 26 to 755 s each on 16 vCPUs (AMD EPYC, Intel Xeon).", "r²SCAN+rVV10 single point on a slab in our DFT code, with a search for lower electronic states, 2 runs (64 to 74 atoms): 99 to 139 s each on 16 vCPUs (AMD EPYC, Intel Xeon).", "optB88-vdW single point on a slab in our DFT code, with a search for lower electronic states, 2 runs (64 to 74 atoms): 34 to 39 s each on 16 vCPUs (AMD EPYC).", "RPBE single point on a slab in our DFT code, with a search for lower electronic states, 2 runs (64 to 74 atoms): 48 to 61 s each on 16 vCPUs (Intel Xeon).", "searches for saddles and their ends with a learned potential, and not DFT (74 atoms): 26 s on one shared H100.", "rev-vdW-DF2 force constants of an adsorbate by finite differences in our DFT code, 2 runs (74 atoms): 438 to 724 s each on 16 vCPUs (AMD EPYC, Intel Xeon)."]}